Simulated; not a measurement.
{"formula": "Hg0.933V0.067Se", "space_group": "F-43m", "property": "random alloy", "of": {"alloy": "Hg1-xVxSe", "x": 0.067}, "method": {"name": "r²SCAN+rVV10 on a special quasirandom cell of 60 atoms, at 0 K and without the entropy of mixing", "program": "The DFT code, and icet 4.0 for the arrangement", "known_error": "We have no test on such alloys, and in our tests on eight alloys of two metals, the mixing energy missed the measured or fitted one by 17 meV per atom on average, and by 48 in Cu–Au."}, "notes": ["In our tests two codes' mixing energies differed by up to 1.3 meV per atom, which here would be 0.04 eV in the interaction parameter.", "The cell's spins were started in the ferromagnetic order that was found for VSe. No other start was tried, so a lower state may exist, and a real alloy's spins may be disordered. The mixing energy is taken from each end member's own lowest state, which for HgSe has no moments.", "In our tests on metals, r²SCAN made strong magnets' moments 14% too large on average, and gave moments to many that have no magnetic order, which can also shift a mixing energy.", "Without a U, r²SCAN's gap in a compound with moments on an open d shell can be several times too narrow, or missing.", "The cell holds only 2 V atoms, so it is a rough stand-in for a random alloy.", "The distances are means over each shared site's 4 nearest atoms."], "caution": "Some of these results are doubtful; see the notes after them.", "structure": {"cell": {"a": 6.124}, "sites": [[{"Hg": 0.933, "V": 0.067}, "4a", 0, 0, 0], ["Se", "4c", 0.25, 0.25, 0.25]], "relaxed_in": "r²SCAN+rVV10", "starting_structure": "one between the relaxed HgSe and VSe, both begun in the structure of HgSe, which is a measured one from the Crystallography Open Database"}, "values": {"mixing_energy_meV_per_atom": -0.6, "interaction_parameter_eV_per_shared_site": -0.018, "formation_energy_eV_per_atom": -0.255, "net_spin_moment_μB_per_atom": 0.09, "mean_sizes_of_spin_moments_in_atomic_spheres_μB": {"V": 2.1}, "density_g_per_cm3": 7.8, "volume_Å3_per_atom": 28.71, "volume_above_vegards_law_percent": 0.3, "mean_nearest_neighbour_distances_Å": {"Hg–Se": 2.67, "V–Se": 2.47}}, "ground_state": {"method": "r²SCAN+rVV10", "program": "dft", "energy_above_hull_meV_per_atom": 58}, "notes_on_the_results": {"notes": ["By a learned potential, VSe would distort in this structure and gain 18 meV per atom. Its energy and volume leave that out, while the alloy's cell was free to distort, so the mixing energy may be too low, and the departure from Vegard's law may be the distortion's.", "Among measured and predicted phases the hull is of HgSe (P3_221), V3Se4 (C2/m) and Hg, and lies 59 meV per atom below the end members in this structure, from which the mixing energy is taken.", "The mixing energy takes the end members on the cell's own k-points, and would be −0.6 meV per atom with them on their usual meshes. In our tests on small cells of metals, the k-points left errors of up to 4 meV per atom in the mixing energy.", "The structure is the supercell's average, in HgSe's symmetry, and the atoms lie up to 0.24 Å from its sites. A learned potential took the relaxation's first steps, and DFT finished it.", "The formation energy is relative to solid Hg, bcc V and trigonal Se.", "The HgSe on the hull lies 24 meV per atom below its usual form, which is in space group F-43m (COD 9000047)."]}, "run_times": {"this_property": ["The learned potential PET-MAD, first guess at the structure, which DFT may not use (2 atoms): 10 s on 4 vCPUs (Intel Xeon).", "r²SCAN+rVV10 single point, 4 runs (2 atoms): from 5 s (6×6×6 k-mesh, spin-polarised) to 7 s (1,024 k-points, spin-polarised, light settings) on 4 vCPUs (AMD EPYC), summing to 22 s.", "r²SCAN+rVV10 relaxation, 2 runs (2 atoms): 11 s (12×12×12 k-mesh, 5 steps) and 12 s (15×15×15 k-mesh, 3 steps) on 4 vCPUs (AMD EPYC).", "r²SCAN+rVV10 single point with band energies, 3 runs (2 atoms, 9×9×9 k-mesh): from 5 s (bands at 2 k-points) to 9 s (bands at 413 k-points) on 4 vCPUs (AMD EPYC), summing to 21 s.", "r²SCAN+rVV10 single point with density of states (2 atoms, 13×13×13 k-mesh): 7 s on 4 vCPUs (AMD EPYC).", "r²SCAN+rVV10+SOC single point with density of states (2 atoms, 13×13×13 k-mesh): 27 s on 4 vCPUs (AMD EPYC).", "r²SCAN+rVV10+SOC single point with band energies (2 atoms, 13×13×13 k-mesh, bands at 7 k-points): 14 s on 4 vCPUs (AMD EPYC).", "The learned potential PET-OMat, first guess at the structure, which DFT may not use (2 atoms): 8 s on 4 vCPUs (AMD EPYC).", "r²SCAN+rVV10 single point, 14 runs: from 3 s (2 atoms, 11×11×11 k-mesh, spin-polarised, light settings) to 49 s (2 atoms, 1,920 k-points, spin-polarised) on 4 vCPUs, summing to 3.1 min.", "r²SCAN+rVV10 single point, 4 runs (spin-polarised): from 9 s (8 atoms, 432 k-points, light settings) to 11 min (60 atoms, 4×4×4 k-mesh) on 16 vCPUs, summing to 12 min.", "r²SCAN+rVV10 relaxation, 3 runs (2 atoms, spin-polarised): from 10 s (9×9×9 k-mesh, 2 steps) to 19 s (2,000 k-points, 5 steps) on 4 vCPUs (Intel Xeon), summing to 43 s.", "r²SCAN+rVV10 relaxation, 6 runs (spin-polarised): from 9 s (8 atoms, 256 k-points, 5 steps) to 11 min (60 atoms, 3×3×3 k-mesh, 6 steps) on 16 vCPUs, summing to 13 min.", "r²SCAN+rVV10 single point with band energies, 2 runs (2 atoms, 16×16×16 k-mesh, spin-polarised): 8 s (bands at 145 k-points) and 13 s (bands at 10 k-points) on 4 vCPUs.", "The learned potential PET-OMat, relaxations of the shaken end members, with the choice of their supercell (60 atoms): 1.7 min on 4 vCPUs (AMD EPYC).", "icet and the learned potential PET-OMat, search for a special quasirandom structure, and its relaxation to start DFT from (60 atoms): 27 s on 4 vCPUs (AMD EPYC).", "Together these used 7.2 vCPU-hours.", "Of these, the runs added for a random alloy's supercell (methods run: a learned potential, r²SCAN+rVV10) used 7.2 vCPU-hours.", "A calculation may also rest on runs that weren't added for it.", "Its runs, timed or not, include those on its pure end members."]}}